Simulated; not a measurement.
{"formula": "RbCrTeO6", "space_group": "P312", "property": "refractive index and optical absorption", "method": {"name": "r²SCAN by independent particles, moved to HSE06's gap, without excitons, local fields, phonons or spin–orbit coupling", "program": "dft", "known_error": "We have no test on magnets, and in our tests on 54 other crystals with direct gaps over 1.2 eV, it missed the refractive index measured below the gap by 3% on average."}, "notes": ["The onsets share the error of HSE06's gap. In our tests on 44 magnetic insulators of 3d metals, HSE06 missed the measured gap, mostly an edge of absorption, by 0.7 eV on average, and was usually too wide.", "The remaining notes are on the crystal's structure and ground state.", "r²SCAN can choose the wrong magnetic order, or give one to a crystal that really has none."], "caution": "Some of these results are doubtful; see the notes after them.", "structure": {"cell": {"a": 5.106, "c": 6.29}, "sites": [["Rb", "1a", 0, 0, 0], ["Cr", "1d", "1/3", "2/3", 0.5], ["Te", "1f", "2/3", "1/3", 0.5], ["O", "6l", 0.01, 0.4086, 0.6734]], "relaxed_in": "r²SCAN", "starting_structure": "a calculated one from the Alexandria database"}, "values": {"refractive_index_at_long_wavelengths": 1.98, "electronic_permittivity": 3.94, "refractive_index_at_589_nm": 2.09, "refractive_index_at_589_nm_by_polarisation": {"across c": 2.16, "along c": 1.96}, "birefringence_at_long_wavelengths": 0.156, "birefringence_at_589_nm": 0.219, "abbe_number": null, "onset_of_direct_absorption_at_1_per_μm_eV": 2.68, "onset_above_band_gap_eV": 0.07, "onset_of_direct_absorption_at_10_per_μm_eV": 2.8, "direct_absorption_at_589_nm_per_μm": 0, "efficiency_of_an_ideal_solar_cell_0.5_μm_thick_by_direct_absorption_percent": 6.0}, "ground_state": {"method": "r²SCAN", "program": "dft", "energy_above_hull_meV_per_atom": 99, "magnetic_order": "antiferromagnetic"}, "notes_on_the_results": {"notes": ["Every transition is moved up by 1.69 eV, which makes the least direct gap 2.68 eV, as in HSE06. The band gap in HSE06 is 2.61 eV, and without phonons nothing is absorbed between the two.", "The transition across r²SCAN's least direct gap is forbidden or nearly so: its Kane energy 2|p|²/m is under 0.01 eV. No transition at that point up to 3.0 eV higher has a mean Kane energy of 1 eV.", "Some polarisation reaches 1 per μm at 2.68 eV, but from 3.06 to 3.52 eV none does, and only at 3.56 eV do they all. By axis, it is first reached at 2.68 eV across c and 3.56 eV along c. In between, the strongest absorption falls back to 0.00 per μm, at 3.22 eV.", "Up to 10 eV, the mean ε₂, smoothed by 0.1 eV, has 5 peaks, of which the lowest in energy and the most prominent are 1.0 at 2.8 eV, 3.2 at 3.9 eV, 3.3 at 5.2 eV and 4.0 at 6.9 eV.", "The mean index rises by 0.1430 from 656 to 486 nm, for an Abbe number of 7.6, which doesn't count, since the crystal absorbs at or near those wavelengths.", "Sunlight (AM1.5G) offers 4.9 mA/cm² above the band gap of 2.61 eV, of which a film 500 nm thick on a mirror, with no reflection at its front, absorbs 2.8 by direct transitions. With only the radiative loss of a perfect absorber with that gap, a film's efficiency would be 6.0%. That is as uncertain as the absorption near the edge.", "The shift exceeds the gap that it corrects, so the strength of the absorption near the edge is uncertain. Where that absorption is strong, the index is uncertain too, even at long wavelengths. In a magnet one shift for all transitions is crude, and those within an ion's own shell, which colour many such crystals, are missing. If p, d or f levels of Te form a band edge, spin–orbit coupling mixes them, which can brighten a weak or forbidden transition, though not one that parity forbids, and can shrink the spread between polarisations.", "The order of its spins splits polarisations that the given structure makes alike, so the spread of the onsets is unsure, and the birefringence may owe something to that order.", "A weaker band lies below the main absorption, and the onset at 1 per μm may be either's.", "The remaining notes are on the crystal's structure and ground state.", "Without a U, the gap in r²SCAN of a compound with moments on an open d shell can be several times too narrow."]}, "run_times": {"this_property": ["HSE06 single point with band energies (18 atoms, 32 k-points, bands at 1 k-point, spin-polarised): 27 s on 16 vCPUs (AMD EPYC).", "r²SCAN single point with independent-particle optics (18 atoms, 192 k-points, 144 bands, k·p interpolation between the k-points, spin-polarised): 3.2 min on 16 vCPUs (Intel Xeon).", "r²SCAN single point with independent-particle optics (18 atoms, 192 k-points, 1 k-point for the optics, 35 empty bands, spin-polarised): 28 s on 16 vCPUs (AMD EPYC).", "Together these used 67 vCPU-minutes."]}}